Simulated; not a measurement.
{"formula": "Na4PbO4", "space_group": "P-1", "property": "point defect", "of": {"defect": "Al on Pb's site"}, "method": {"name": "HSE06 supercell at one k-point, with the atoms held where r²SCAN left them after a search in PBEsol, and corrected for its size", "program": "VASP 6.6.1, with our DFT code for the band gap and the permittivities, and pydefect 0.10.1 for the correction", "known_error": "Only two deep acceptors' levels were checked, which were 0.06 and 0.13 eV deeper than measured; it binds localised holes less deeply than our study in r²SCAN, by up to 2 eV in the widest gaps."}, "notes": ["Charges from +1 to −1 were calculated, in a supercell of 54 atoms whose images lie 9.8 Å apart. There, at one mean-value k-point, away from Γ, VASP relaxed ten defect structures with PBEsol, and then, with r²SCAN, the best at each charge that the defect held. A relaxation stops, often at its first step in the second functional, once it is predicted to gain under 4 meV more in the first or 8 meV in the second, and that gain is counted. One that runs out of steps may have up to 50 meV left. The size correction (after Kumagai and Oba) uses a static permittivity of 6.7 to 8.5 by axis.", "VASP then ran HSE06 on three of the defect's structures and on the perfect cell, with the atoms held. Those are the states that were stable in r²SCAN or might become so, and the hybrid hasn't tested any other charge. The valence-band top is the perfect cell's highest level, moved by r²SCAN's step from its k-point to the true top, and the gap of 2.8 eV is HSE06's by our DFT code. These values leave out spin–orbit coupling, which hardly changes the ground state's gap.", "Each charge's spin was chosen at a k-point that splits degenerate levels, and in PBEsol unless another came close there, so a higher one may be the true one. Only the nearest neighbours are listed, so longer bonds may be left out.", "In such a compound of Pb, HSE06's gap may be too wide as well as too narrow, and the levels' depths err with it.", "The remaining notes are on the crystal's structure and ground state.", "The gap in r²SCAN is typically 20 to 30% too narrow, by our tests."], "caution": "Some of these results are doubtful; see the notes after them.", "structure": {"cell": {"a": 5.931, "b": 5.936, "c": 8.965, "alpha": 70.93, "beta": 82.49, "gamma": 68.76}, "sites": [["Na", "2i", 0.2214, 0.1121, 0.2054], ["Na", "2i", 0.2357, 0.9808, 0.5677], ["Na", "2i", 0.2461, 0.564, 0.4086], ["Na", "2i", 0.2518, 0.7481, 0.9949], ["Pb", "2i", 0.225, 0.3389, 0.7709], ["O", "2i", 0.0107, 0.1155, 0.8041], ["O", "2i", 0.0147, 0.685, 0.6225], ["O", "2i", 0.3419, 0.348, 0.9734], ["O", "2i", 0.4915, 0.1996, 0.6146]], "relaxed_in": "r²SCAN", "starting_structure": "a calculated one from the Materials Project"}, "values": {"host_band_gap_eV": 2.81, "stable_charges": null, "transition_levels": [{"charges": "+1/0", "above_valence_band_eV": null, "below_conduction_band_eV": null}, {"charges": "0/-1", "above_valence_band_eV": 1.63, "below_conduction_band_eV": 1.19}]}, "ground_state": {"method": "r²SCAN", "program": "our DFT code", "energy_above_hull_meV_per_atom": 22, "magnetic_order": "none"}, "notes_on_the_results": {"notes": ["The study in r²SCAN has these doubts. At a charge of +1 the second hole comes out 2.06 eV less deep than the first, but from plain r²SCAN, which tends to spread such carriers. So that charge may well lie lower, and its energy and levels aren't settled. By this method a hole also traps itself in the perfect crystal, by 0.72 eV, so no more than the rest of its depth binds it to the defect. The hybrid ran only on its structures, so a level beside a charge of +1 isn't settled here either.", "As the Fermi level rises through the gap, the defect's charge seems to go from +1 to 0, then −1. (+1/0) isn't settled, and came out 0.37 eV above the valence-band top and 2.44 eV below the conduction-band bottom. (0/−1) lies 1.63 eV above the valence-band top and 1.19 eV below the conduction-band bottom.", "Counting from the valence-band top, the study from r²SCAN's energies, in the same gap, has (+1/0) unsettled at 0.13 eV; (0/−1) at 2.19 eV. That study's energy at a charge of 0 isn't plain r²SCAN's, whose self-interaction tends to spread a carrier. The trapped hole's energy is taken from its orbital, as calculated in the same structure without that carrier. Not all of that study's levels are settled.", "At a charge of −1, it has 4 O at 1.78 to 1.82 Å, where Pb had 4 O at 2.05 to 2.09 Å. At a charge of 0, with one unpaired electron and 87% of the atoms' spin on two O, it has 4 O at 1.77 to 1.81 Å, where Pb had 4 O at 2.05 to 2.09 Å. At a charge of +1, with two unpaired electrons and 92% of the atoms' spin on four O, it has 4 O at 1.75 to 1.78 Å, where Pb had 4 O at 2.05 to 2.09 Å.", "With self-interaction taken out, the study in r²SCAN traps a hole 2.19 eV from the valence-band top, at a charge of 0. Methods can differ by half an eV or more on such a carrier, even on one structure.", "The remaining notes are on the crystal's structure and ground state.", "Learned potentials relaxed some other structures of this formula and put them higher, and DFT didn't calculate them, so one may still be lower."]}, "run_times": {"this_property": ["Our DFT code, r²SCAN single point (18 atoms, 32 k-points): 19 s on 4 vCPUs (AMD EPYC).", "Our DFT code, HSE06 single point (18 atoms, 32 k-points): 1.8 min on 16 vCPUs (AMD EPYC).", "Our DFT code, r²SCAN single point with band energies (18 atoms, 75 k-points, bands at 4 k-points): 8 s on 16 vCPUs (AMD EPYC).", "Our DFT code, r²SCAN DFPT Γ-point phonons, permittivity and Born charges with their ground state (18 atoms, 60 k-points, further k-points of its own for the field's response): 94 s on 16 vCPUs (AMD EPYC).", "pydefect, finite-size charge corrections, 21 runs: 2 to 4 s each on 4 vCPUs, summing to 50 s.", "Its runs, timed or not, include those on the perfect crystal, and the semilocal search for the defect's structures."]}}